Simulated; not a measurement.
{"formula": "Cs2InSb", "space_group": "Amm2", "property": "Bader charges", "method": {"name": "r²SCAN+rVV10, with Bader's analysis of the density", "program": "our DFT code", "known_error": "In our tests on over 100 crystals, our DFT code's and VASP's mean charges of an element differed by 0.01 e in the median, and by about 0.3 e at most, in perchlorates, where our DFT code's match a calculation with all the electrons."}, "notes": ["A Bader charge is not an oxidation state: in a salt it's usually smaller, and in an alloy it also counts how the atoms share the space.", "Our own script averages the atoms' charges, and gives any maximum of the density on a bond between two like atoms of a non-metal or metalloid to those atoms.", "The values leave out spin–orbit coupling."], "caution": "The crystal's structure or ground state is in some doubt; see the notes after the results.", "structure": {"cell": {"a": 4.6, "b": 5.828, "c": 14.31}, "sites": [["Cs", "2a", 0, 0, 0], ["Cs", "2b", 0.5, 0, 0.3003], ["In", "2a", 0, 0, 0.7075], ["Sb", "2b", 0.5, 0, 0.5843]], "relaxed_in": "r²SCAN+rVV10", "starting_structure": "a calculated one from the Alexandria database"}, "values": {"mean_charges_e": {"Cs": 0.68, "In": -0.2, "Sb": -1.17}, "mean_basin_volumes_Å3": {"Cs": 45.5, "In": 45.1, "Sb": 55.5}}, "ground_state": {"method": "r²SCAN+rVV10", "program": "our DFT code", "energy_above_hull_meV_per_atom": 86, "magnetic_order": "none"}, "notes_on_the_results": {"notes": ["The remaining notes are on the crystal's structure and ground state.", "In r²SCAN+rVV10, a gap as narrow as this crystal's is often half the real one, or less."]}, "run_times": {"this_property": ["Our DFT code, r²SCAN+rVV10 single point with Bader charges (4 atoms, 200 k-points): 10 s on 4 vCPUs (AMD EPYC)."]}}